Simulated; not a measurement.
{"formula": "Cu2CdGeSe4", "space_group": "Pmn2_1", "property": "point defect", "of": {"defect": "Cu vacancy"}, "method": {"name": "DD-RSH-CAM supercell at one k-point, with the atoms held where r²SCAN left them after a search in PBEsol, and corrected for its size", "program": "VASP 6.6.1, with our DFT code for the band gap and the permittivities, and pydefect 0.10.1 for the correction"}, "notes": ["A shallow level's depth isn't the hybrid's own, since the model takes its mass and permittivity from the study in r²SCAN.", "The remaining notes are on the crystal's structure and ground state.", "r²SCAN puts Cu's and Ag's filled d levels too high, so such a compound's gap is typically 0.6 to 1.1 eV too narrow, and can close."], "caution": "Some of these results are doubtful; see the notes after them.", "structure": {"cell": {"a": 8.102, "b": 6.891, "c": 6.62}, "sites": [["Cu", "4b", 0.2486, 0.1723, 0], ["Cd", "2a", 0, 0.3446, 0.4961], ["Ge", "2a", 0, 0.6745, 0.995], ["Se", "2a", 0, 0.3389, 0.8984], ["Se", "2a", 0, 0.7048, 0.3575], ["Se", "4b", 0.2336, 0.8463, 0.8627]], "relaxed_in": "r²SCAN", "starting_structure": "a calculated one from the Open Quantum Materials Database"}, "values": {"host_band_gap_eV": 1.34, "stable_charges": [0, -1], "transition_levels": [{"charges": "0/-1", "above_valence_band_eV": 0.05, "below_conduction_band_eV": 1.29, "kind": "shallow acceptor"}]}, "ground_state": {"method": "r²SCAN", "program": "our DFT code", "energy_above_hull_meV_per_atom": 6, "magnetic_order": "none"}, "notes_on_the_results": {"notes": ["Those differ slightly, which adds to the error of any difference between the runs, and can by itself fail a check.", "Charges from +1 to −1 were calculated, in a supercell of 48 atoms whose images lie 9.6 Å apart. There, at one mean-value k-point, away from Γ, VASP relaxed six defect structures with PBEsol, and then, with r²SCAN, the best at each charge that the defect held. A relaxation stops, often at its first step in the second functional, once it is predicted to gain under 4 meV more in the first or 8 meV in the second, and that gain is counted. One that runs out of steps may have up to 50 meV left. The size correction (after Kumagai and Oba) uses a static permittivity of 12.0 to 12.6 by axis, from our DFT code's perturbation theory with r²SCAN. That functional gives this crystal a direct gap of only 0.21 eV, so the permittivity is a rough one, from a coarse k-mesh that avoids the points of high symmetry.", "VASP then ran DD-RSH-CAM on two of the defect's structures and on the perfect cell, with the atoms held. Those are the states that were stable in r²SCAN or might become so, and the hybrid hasn't tested any other charge. The valence-band top is the perfect cell's highest level, moved by r²SCAN's step from its k-point to the true top, and the gap of 1.3 eV is DD-RSH-CAM's by our DFT code. DD-RSH-CAM's share of exact exchange falls from 100% at short range to 9% at long range, which is the inverse of the crystal's electronic permittivity, and is half way between at 0.4 Å. In our tests DD-RSH-CAM gives Cu₂O its measured gap, but makes those of CuCl, CuBr and CuI 0.5 to 0.8 eV too wide.", "As the Fermi level rises through the gap, the defect's charge goes from 0 to −1. (0/−1) is shallow: no deeper state of its hole was found, and a hydrogen-like model with a calculated band mass of 0.56 free-electron masses binds it by roughly 0.05 eV. No positive state was found to be stable in the gap.", "Counting from the valence-band top, the study from r²SCAN's energies, in HSE06's gap of 0.9 eV, has (0/−1) shallow, about 0.05 eV from the valence-band top by a hydrogen-like model.", "At a charge of −1, its 4 nearest Se (at first 2.40 to 2.43 Å away) move about 0.1 Å inwards.", "In DD-RSH-CAM some of the charge is in a band at a charge of 0, so that state is left out.", "These further numbers aren't settled. A state at a charge of 0 isn't counted, since some of the charge is in a band. If it is counted, then by DD-RSH-CAM's own states, at 0 and −1, (0/−1) lies 0.08 eV above the valence-band top. The energy of so spread a hole depends on the cell. At its one k-point, the perfect crystal's highest filled level lies 0.21 eV below the valence-band top, and the hole gains up to 0.17 eV by exchange with itself.", "Another form of this crystal is 3 meV per atom lower, so this one may be unstable to a distortion that this supercell can't hold."], "on_the_method": {"known_error": "This sort of defect wasn't checked systematically, but donors' levels deeper than 0.1 eV were 0.4 eV from measured ones on average, and anion vacancies' 0.2 eV."}}, "run_times": {"this_property": ["Our DFT code, r²SCAN DFPT permittivity and Born charges with their ground state (16 atoms, 120 k-points, 720-point k-mesh for the density and further k-points of its own for the field's response): 4.2 min on 16 vCPUs (AMD EPYC).", "Our DFT code, RPA@r²SCAN dielectric matrix at one q-point with its ground state (16 atoms, 2 k-points, 1,542 empty bands, 150 eV screening cutoff): 69 s on 16 vCPUs (Intel Xeon).", "Our DFT code, DD-RSH-CAM single point (16 atoms, 54 k-points): 7.9 min on 16 vCPUs (Intel Xeon).", "Our DFT code, r²SCAN single point (16 atoms, 36 k-points): 26 s on 4 vCPUs (AMD EPYC).", "Our DFT code, HSE06 single point, 2 runs (16 atoms, 54 k-points): 4.3 to 4.7 min each on 16 vCPUs (AMD EPYC).", "Our DFT code, HSE06 single point with band energies (16 atoms, 54 k-points, bands at 4 k-points): 7.3 min on 16 vCPUs (AMD EPYC).", "Our DFT code, r²SCAN single point with band energies (16 atoms, 54 k-points, bands at 4 k-points): 33 s on 4 vCPUs (AMD EPYC).", "Our DFT code, r²SCAN DFPT permittivity and Born charges with their ground state (16 atoms, 36 k-points): 11 min on 16 vCPUs (AMD EPYC).", "Our DFT code, r²SCAN DFPT Γ-point phonons with their ground state (16 atoms, 36 k-points): 98 min on 16 vCPUs (AMD EPYC).", "pydefect, finite-size charge corrections, 6 runs: 2 to 3 s each on 4 vCPUs (AMD EPYC), summing to 15 s.", "Its runs, timed or not, include those on the perfect crystal, and the semilocal search for the defect's structures."]}}